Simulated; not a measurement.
{"title": "A matched pair for the selective deposition of Ru: RuO₄, with Hthd as the inhibitor, on Ru(0001) and on SiOCH", "precursor": "RuO₄ [ruthenium tetroxide]", "inhibitor": "Hthd [2,2,6,6-tetramethyl-3,5-heptanedione (enol)]", "co-reactant": "H₂ [hydrogen]", "series": ["Selective deposition: RuO₄ [ruthenium tetroxide], after each inhibitor, on two surfaces. The first is bare Ru(0001), and the second is methylated amorphous SiO₂ (a model of SiOCH), with 2.8 Si–CH₃ and 1.4 OH per nm²"], "method": "Plane-wave PAW DFT, on periodic slabs. Learned potentials quenched any glass and proposed the poses and paths, and r²SCAN+rVV10 refined the lowest, so it gives the structures, bond lengths and charges. The other functionals' energies are single points on those structures, with hybrids only where the slab has a gap. A lower pose or path may exist, and only a few sorts of first reaction were searched. On a layer those were up to three sorts at what is left of the surface, and one attack on the inhibitor.", "known_errors": "Such calculations failed our test of whether they predict a measured selectivity. A kinetic rule, which we fixed beforehand, turned their energies into a call of growth on one surface, on the other, or with no selectivity. It was right for 22 of 50 published cases (44%), where always saying “no selectivity” is right for 25. Of the 25 selective cases it got 6 and had 3 backwards, and it called 9 of the other 25 selective. Where all the functionals agreed it was right for 19 of 38. On 24 further cases it got 11, as does that same guess. This tests the slabs, the energies and that rule together, and says nothing of any one energy's accuracy. The simpler comparisons of rates that are given here weren't tested themselves, and neither they nor the methods' agreement should be read as a forecast of whether or where a film grows. Each surface is one small, ideal patch, which is taken to stay as it is. A rate is that of the most reactive site that was found, however scarce, so a face with few such sites can seem as reactive as one with many. Steps, grain boundaries, dirt, later reactions, the precursor's decomposition in the gas and the growth of nuclei are left out, so a ratio of first steps' rates isn't a film's selectivity. This method's transition states missed our check against measurements: r²SCAN+rVV10 put 18 of 19, mostly of small molecules on silicon and metals, lower against the gas than experiments do, and was off by 0.38 eV on average (76% of their mean size, or 3.7 decades in a rate at 250 °C), and rev-vdW-DF2 by 0.30 eV (59%). A second check judged r²SCAN+rVV10's mean errors by pass marks that we fixed beforehand. Its measurements are mostly of small molecules, and its desorptions mostly of weakly bound ones, near 200 K. The 55 free-energy barriers to desorption from metals were 22% off, mostly too high, which passes, but is no better than guessing one value for all (rev-vdW-DF2 was 30% off, mostly too low, and misses). Without Au and Ag r²SCAN+rVV10's error is 32%, which would miss. The 31 on bare oxides and graphite were 18% off, which passes (rev-vdW-DF2 was 29% off, and misses). The 20 prefactors of desorption were 1.5 decades off, mostly too high, which only just passes, but is no better than guessing one value for all. The 16 free-energy barriers to a first reaction on metals were 26% off, mostly too low, which misses (rev-vdW-DF2 was 26% off, mostly too low, and misses). The 14 free-energy barriers to a layer's decomposition on metals were 51% off, mostly too high, which misses, and is no better than guessing one value for all (rev-vdW-DF2 was 50% off, and misses). The worst was four times too high, in a perfect layer that left its fragments no free site, and 3 more layers gave no value. The 10 chances that a precursor reacts at a collision were 4.2 decades off, too high in 8, which misses, and is no better than guessing one value for all (rev-vdW-DF2 was 4.0 decades off, too high in 8, and misses). About half of those references are our estimates from the dose that saturates a face, whereas the calculation is for its best site. The 12 chances that H₂ or CH₄ reacts at a collision with a metal were 1.6 decades off, too high in 12, which passes (rev-vdW-DF2 was 1.0 decades off, too high in 10, and passes). The 43 full layers' densities were 27% off, which misses. On metals the outcome was right for 42 of 43 molecules that react on heating, and 18 of 27 that leave whole, which misses. Another 5 of its slowest cases hadn't ended. No rate was checked for a precursor of Mo, Ru or Hf, on a native oxide, or for any precursor on a layer. The SiOCH slab may not be in its lowest form. ", "definitions": "Energies are electronic ones, in eV, with no zero-point term. A binding energy, a top and a reaction energy count from the surface and the molecule apart, and are negative where they lie lower. A reaction's top is its highest saddle, or what stands in for one, and its products may lie higher still. Its barrier is that top above the whole molecule's bound state, as it's given. No barrier was searched between that state and the gas or a path's start, so the desorption barrier is taken as the binding's size. A reaction's values are those of the site where its path was followed, and its product may lie lower at another. A table of the fastest reaction's rates takes each method's own fastest at each temperature. But on a layer each reaction's way in from the gas was followed too, and gives the top where it's the harder step. A layer's loss counts from the intact layer, with any co-reactant apart. It's that of one of the better-held molecules, so a weaker one may go sooner, and the last ones later. A method that has no value for it is given r²SCAN+rVV10's in the fates. Those and the uptakes are a freshly dosed layer's, before any co-reactant. A star marks what is bound to the surface, and ·H a molecule or ligand that has taken up a hydrogen.", "rates": {"about": "Rates are by transition-state theory, from each named method's energies on r²SCAN+rVV10's structures, with a value for each temperature. The spread is the range of the methods' logarithms. rev-vdW-DF2 and optB88-vdW are close kin, so their agreement shows little. Gases are ideal, with their translation, rigid rotation, symmetry number and spin. Calculated vibrations are r²SCAN+rVV10's harmonic ones, of the whole molecule and of the surface's light atoms that it engages. A small imaginary one counts as real, and any under 50 cm⁻¹ is raised to that. Vibrations from the clean face are r²SCAN+rVV10's harmonic ones for the same sort of state without the inhibitor, so they leave out any entropy that crowding takes. Estimated vibrations come from a rule of ours, which turns a gas's rigid motions into soft vibrations and is fitted to calculated ones, so their prefactors are only typical ones. On 919 calculated states, most of them outside that fit, it misses the free energy's thermal part by 12% on average (about 13-fold in a rate at 280 °C), and by far more with bulky ligands, so it's shifted to match a like calculated state where there is one. Every site is taken to cover 0.2 nm², to match the calculated one, to ignore its neighbours and to trap each molecule that strikes it while it's empty. Desorption follows from that by detailed balance. “At once” marks a constant over kT/h, about 10¹³ s⁻¹, where this theory fails and no spread is given. A reaction's rate is how fast an unreacted site is converted for good, if that were its only reaction. A product can fall back until its by-product leaves, or until a further step uses it up, which is assumed to take a second. Only the time that a site spends unreacted is counted, so a rate can exceed that step's. A reaction with no barrier, whose product lies below the bound molecule, is taken straight from the gas, with no wait as that molecule, so its rate is an upper limit. A layer's group that leaves as a molecule counts as lost only once it's in the gas. An H atom that splits off an arriving molecule on a metal is assumed not to return. The rate includes the wait for a molecule, so it can't exceed the collisions, and methods that all reach that limit may still differ on the barrier. Tunnelling, other conformers and a weakly bound molecule's free gliding are left out, so the spread isn't the whole error. These are single steps on an ideal face, and not rates of growth.", "celsius": [150, 250, 350], "pressures_Pa": {"precursor": 10, "inhibitor": 100, "co-reactant": 100}}, "surfaces": {"Ru(0001)": {"is": "bare Ru(0001)", "work_function_eV": {"r²SCAN+rVV10": 5.15}}, "SiOCH": {"is": "methylated amorphous SiO₂ (a model of SiOCH), with 2.8 Si–CH₃ and 1.4 OH per nm²", "note": "This is one patch of 1.5 nm² of one glass, whose sites differ from each other and from other patches'. It has strained small rings, and hollows about 5 Å deep. Its methyls are all on top, where a real low-k film also has them inside, and often pores.", "slab's_band_edges_from_the_vacuum_eV": {"r²SCAN+rVV10": {"highest_filled": -7.73, "lowest_empty": -1.43}, "HSE06-D3(BJ)": {"highest_filled": -8.57, "lowest_empty": -1.24}}}}, "precursor_on_the_clean_surfaces": {"Ru(0001)": {"cell": "1.01 nm², 64 atoms before the gas, 3×3 k-points and 540 eV", "doubts": ["Some of these results are doubtful; see the notes after them."], "whole_molecule": {"held_by": "9 bonds between its O and the face's Ru and 1 bond between its Ru and the face's Ru", "shortest_distances_Å": {"its O to the face's Ru": 2.13, "its Ru to the face's Ru": 2.78}, "its_most_stretched_bond": "Ru–O, by 17%", "bader_charge_of_the_bound_molecule_e": -1.9, "binding_energy_eV": {"r²SCAN+rVV10": -4.76, "rev-vdW-DF2": -4.09, "optB88-vdW": -4.15, "spread": "0.67 eV (14%)"}, "vibrations": "calculated", "desorption": {"log10_prefactor_per_second_at_250_C": 16.8, "log10_rate_constant_per_second": {"r²SCAN+rVV10": [-39.2, -28.5, -21.2], "rev-vdW-DF2": [-31.1, -21.9, -15.7], "optB88-vdW": [-31.9, -22.5, -16.2], "spread": [8.1, 6.6, 5.5]}}}, "fastest_reaction_by_r²SCAN+rVV10_at_250_C": {"equation": "RuO₄ → RuO₃* + O*", "doubts": ["Some of these results are doubtful; see the notes after them."], "sort": "scission of its Ru–O bond", "lengths_at_its_top_Å": {"Ru–O, parting": 2.31}, "bader_charge_of_the_gas's_atoms_at_its_end_e": -2.4, "barrier_eV": "Its top lies below the bound state that is given.", "top_eV": {"r²SCAN+rVV10": -5.26, "rev-vdW-DF2": -4.54, "optB88-vdW": -4.56, "spread": "0.72 eV (14%)"}, "reaction_energy_eV": {"r²SCAN+rVV10": -5.64, "rev-vdW-DF2": -4.83, "optB88-vdW": -4.86, "spread": "0.81 eV (14%)"}, "vibrations": "calculated", "notes_on_the_results": {"doubts": ["One of its bonds parts where no saddle was located, so its saddle is that of another stage.", "Its reaction energy is that of a lower form of the product, to which no way was calculated."]}}, "log10_rate_of_the_fastest_reaction_per_site_per_second": {"r²SCAN+rVV10": [4.3, 4.3, 4.2], "rev-vdW-DF2": [4.3, 4.3, 4.2], "optB88-vdW": [4.3, 4.3, 4.2], "spread": [0.0, 0.0, 0.0]}, "notes_on_the_results": {"doubts": ["The search for poses also met a reacted state (RuO₄ → RuO₂* + O* + O*) at about -6.7 eV in r²SCAN+rVV10, below the bound molecule and every product on the surface that is given. No path to it is given, so the molecule may be held more firmly than these values and rates suggest.", "One of its paths starts from a minimum at about -5.3 eV in r²SCAN+rVV10, which lies below the bound molecule but wasn't counted as whole. A molecule that settles there is held more firmly, and may face higher barriers, than is given."]}}, "SiOCH": {"cell": "1.45 nm², 109 atoms before the gas, 1×1 k-points and 540 eV", "doubts": ["Some of these results are doubtful; see the notes after them."], "whole_molecule": {"held_by": "1 hydrogen bond between its O and the face's H", "shortest_distances_Å": {"its O to the face's H": 2.04}, "bader_charge_of_the_bound_molecule_e": -0.03, "binding_energy_eV": {"r²SCAN+rVV10": -0.6, "rev-vdW-DF2": -0.48, "optB88-vdW": -0.69, "HSE06-D3(BJ)": -0.7, "ωB97M-V": -0.58, "spread": "0.22 eV (37%)"}, "vibrations": "calculated", "desorption": {"log10_prefactor_per_second_at_250_C": 15.4, "log10_rate_constant_per_second": {"r²SCAN+rVV10": [9.5, 10.7, 11.4], "rev-vdW-DF2": [11.0, 11.9, 12.5], "optB88-vdW": [8.5, 9.8, 10.7], "HSE06-D3(BJ)": [8.4, 9.8, 10.6], "ωB97M-V": [9.8, 10.9, 11.6], "spread": [2.6, 2.1, 1.9]}}}, "fastest_reaction_by_r²SCAN+rVV10_at_250_C": {"equation": "C–H* + RuO₄ → C–(RuO₄·H)*", "doubts": ["Some of these results are doubtful; see the notes after them."], "sort": "addition of the face's C–H to two of its oxo ligands", "lengths_at_its_top_Å": {"C–H, parting": 1.49, "H–O, forming": 1.12, "O–C, forming": 2.27}, "bader_charge_of_the_gas's_atoms_at_its_end_e": -1.21, "barrier_eV": {"r²SCAN+rVV10": 1.39, "rev-vdW-DF2": 1.3, "optB88-vdW": 1.37, "HSE06-D3(BJ)": 1.3, "ωB97M-V": 1.37, "spread": "0.09 eV (6%)"}, "top_eV": {"r²SCAN+rVV10": 0.78, "rev-vdW-DF2": 0.83, "optB88-vdW": 0.68, "HSE06-D3(BJ)": 0.6, "ωB97M-V": 0.79, "spread": "0.23 eV (29%)"}, "reaction_energy_eV": {"r²SCAN+rVV10": -1.36, "rev-vdW-DF2": -1.07, "optB88-vdW": -1.23, "HSE06-D3(BJ)": -2.16, "ωB97M-V": -2.54, "spread": "1.47 eV (108%)"}, "vibrations": "calculated", "log10_prefactor_per_second_at_250_C": 11.5, "notes_on_the_results": {"doubts": ["Its reaction energy is that of a lower form of the product, to which no way was calculated."]}}, "log10_rate_of_the_fastest_reaction_per_site_per_second": {"r²SCAN+rVV10": [-8.9, -7.2, -6.0], "rev-vdW-DF2": [-9.5, -7.7, -6.4], "optB88-vdW": [-7.7, -6.3, -5.2], "HSE06-D3(BJ)": [-6.7, -5.4, -4.5], "ωB97M-V": [-9.0, -7.3, -6.1], "spread": [2.8, 2.3, 1.9]}, "other_reactions": [{"equation": "O–H* + RuO₄ → O–RuO₃(OH)*", "r²SCAN+rVV10": {"top_eV": 0.74, "reaction_energy_eV": 0.54}, "notes_on_the_results": {"doubts": ["At 250 °C its product mostly falls back."]}}], "notes_on_the_results": {"doubts": ["The search for poses also met a reacted state at about -1.7 eV in r²SCAN+rVV10, below the bound molecule and every product on the surface that is given. No path to it is given, so the molecule may be held more firmly than these values and rates suggest."]}}}, "inhibitor_on_the_clean_surfaces": {"Ru(0001)": {"cell": "1.57 nm², 100 atoms before the gas, 3×3 k-points and 540 eV", "whole_molecule": {"held_by": "3 bonds between its C and the face's Ru and 2 bonds between its O and the face's Ru", "shortest_distances_Å": {"its C to the face's Ru": 2.15, "its O to the face's Ru": 2.03}, "its_most_stretched_bond": "C–O, by 11%", "bader_charge_of_the_bound_molecule_e": -0.77, "binding_energy_eV": {"r²SCAN+rVV10": -2.46, "rev-vdW-DF2": -1.9, "optB88-vdW": -1.85, "spread": "0.61 eV (25%)"}, "vibrations": "calculated", "desorption": {"log10_prefactor_per_second_at_250_C": 20.3, "log10_rate_constant_per_second": {"r²SCAN+rVV10": [-10.0, -4.2, -0.3], "rev-vdW-DF2": [-3.3, 1.2, 4.3], "optB88-vdW": [-2.8, 1.7, 4.7], "spread": [7.2, 5.9, 5.0]}}}, "fastest_reaction_by_r²SCAN+rVV10_at_250_C": {"equation": "Hthd → C₁₁H₁₉O₂* + H*, by C–H scission", "doubts": ["Some of these results are doubtful; see the notes after them."], "sort": "scission of one of its C–H bonds", "lengths_at_its_top_Å": {"C–H, parting": 1.57}, "bader_charge_of_the_gas's_atoms_at_its_end_e": -1.23, "barrier_eV": {"r²SCAN+rVV10": 0.51, "rev-vdW-DF2": 0.46, "optB88-vdW": 0.55, "spread": "0.09 eV (18%)"}, "top_eV": {"r²SCAN+rVV10": -1.95, "rev-vdW-DF2": -1.43, "optB88-vdW": -1.3, "spread": "0.65 eV (33%)"}, "vibrations": "calculated", "log10_prefactor_per_second_at_250_C": 13.1, "notes_on_the_results": {"doubts": ["By r²SCAN+rVV10 at 250 °C its H could return within a second, so its rate holds only if that H is carried off.", "Its reaction energy is that of a lower form of the product, to which no way was calculated."]}}, "log10_rate_of_the_fastest_reaction_per_site_per_second": {"r²SCAN+rVV10": [5.3, 5.2, 5.2], "rev-vdW-DF2": [5.3, 5.2, 5.2], "optB88-vdW": [5.3, 5.2, 5.2], "spread": [0.0, 0.0, 0.0]}, "other_reactions": [{"equation": "Hthd → thd* + H*, by O–H scission", "doubts": ["Some of these results are doubtful; see the notes after them."], "r²SCAN+rVV10": {"top_eV": -1.69}, "notes_on_the_results": {"doubts": ["Its reaction energy is that of a lower form of the product, to which no way was calculated."]}}]}, "SiOCH": {"cell": "1.45 nm², 109 atoms before the gas, 1×1 k-points and 540 eV", "whole_molecule": {"held_by": "1 hydrogen bond between its O and the face's H", "shortest_distances_Å": {"its O to the face's H": 1.66}, "bader_charge_of_the_bound_molecule_e": 0.04, "binding_energy_eV": {"r²SCAN+rVV10": -1.08, "rev-vdW-DF2": -1.0, "optB88-vdW": -1.36, "HSE06-D3(BJ)": -1.16, "ωB97M-V": -1.15, "spread": "0.36 eV (33%)"}, "vibrations": "calculated", "desorption": {"log10_prefactor_per_second_at_250_C": 18.8, "log10_rate_constant_per_second": {"r²SCAN+rVV10": [7.3, 9.5, 11.0], "rev-vdW-DF2": [8.2, 10.3, 11.6], "optB88-vdW": [4.0, 6.8, 8.7], "HSE06-D3(BJ)": [6.4, 8.8, 10.4], "ωB97M-V": [6.5, 8.8, 10.4], "spread": [4.2, 3.5, 2.9]}}}, "fastest_reaction_by_r²SCAN+rVV10_at_250_C": {"equation": "OH* + Hthd → thd* + H₂O", "doubts": ["Some of these results are doubtful; see the notes after them."], "sort": "condensation of its O–H with the face's O–H group", "lengths_at_its_top_Å": {"O–H, parting": 1.81, "Si–O, parting": 2.0, "H–O, forming": 0.98, "Si–O, forming": 1.77}, "barrier_eV": {"r²SCAN+rVV10": 1.85, "rev-vdW-DF2": 1.93, "optB88-vdW": 1.96, "HSE06-D3(BJ)": 2.02, "ωB97M-V": 1.79, "spread": "0.23 eV (12%)"}, "top_eV": {"r²SCAN+rVV10": 0.77, "rev-vdW-DF2": 0.93, "optB88-vdW": 0.61, "HSE06-D3(BJ)": 0.86, "ωB97M-V": 0.64, "spread": "0.32 eV (42%)"}, "reaction_energy_with_the_by_product_in_the_gas_eV": {"r²SCAN+rVV10": -0.09, "rev-vdW-DF2": -0.03, "optB88-vdW": -0.35, "HSE06-D3(BJ)": -0.2, "ωB97M-V": -0.27, "spread": "0.32 eV"}, "vibrations": "calculated", "log10_prefactor_per_second_at_250_C": 11.8, "notes_on_the_results": {"doubts": ["Its saddle is that of one stage of the reaction, and wasn't joined to the reactants and the product, so a higher one may lie on the way."]}}, "log10_rate_of_the_fastest_reaction_per_site_per_second": {"r²SCAN+rVV10": [-12.7, -10.6, -9.3], "rev-vdW-DF2": [-14.5, -12.1, -10.5], "optB88-vdW": [-12.0, -9.0, -7.9], "HSE06-D3(BJ)": [-13.8, -11.5, -10.0], "ωB97M-V": [-11.1, -9.4, -8.2], "spread": [3.4, 3.1, 2.6]}, "other_reactions": [{"equation": "Hthd → thd* + H*, by O–H scission, opening one of the face's Si–O bonds", "r²SCAN+rVV10": {"top_eV": 0.57}, "notes_on_the_results": {"doubts": ["At 250 °C its product mostly falls back."]}}]}}, "inhibitor_layers": {"Ru(0001)": {"form": "a layer of C₁₁H₁₉O₂ from Hthd, held by C–Ru and O–Ru bonds (Hthd → C₁₁H₁₉O₂* + ½ H₂)", "molecules_in_the_cell": 3, "molecules_per_nm2": 1.9, "height_Å": 5.8, "bonds_to_the_face": {"O–Ru": {"for_each_molecule": 2.0, "mean_Å": 2.11}, "C–Ru": {"for_each_molecule": 2.0, "mean_Å": 2.19}}, "share_of_the_face_hidden_from_above": 0.95, "widest_opening_from_above_Å": 2.0, "widest_opening_with_one_missing_Å": 4.9, "energy_of_adding_the_first_eV": {"r²SCAN+rVV10": -2.43, "rev-vdW-DF2": -1.93, "optB88-vdW": -1.91, "spread": "0.52 eV (21%)"}, "loss_by_H₂": {"equation": "C₁₁H₁₉O₂* + H₂ → Hthd + H*", "doubts": ["Some of these results are doubtful; see the notes after them."], "top_eV": {"r²SCAN+rVV10": -0.11, "rev-vdW-DF2": 0.04, "optB88-vdW": 0.29, "spread": "0.40 eV (364%)"}, "note": "In r²SCAN+rVV10 its top is crossed far faster than this, and the rate is set by the escape of what leaves.", "reaction_energy_with_the_by_product_adsorbed_eV": {"r²SCAN+rVV10": -0.93, "rev-vdW-DF2": -0.74, "optB88-vdW": -0.55, "spread": "0.38 eV (41%)"}, "reaction_energy_with_the_by_product_in_the_gas_eV": {"r²SCAN+rVV10": 0.88, "rev-vdW-DF2": 0.47, "optB88-vdW": 0.84, "spread": "0.41 eV (47%)"}, "the_same_with_the_product_settled_to_a_lower_form_which_the_rates_do_not_use_eV": {"r²SCAN+rVV10": 0.68, "rev-vdW-DF2": 0.28, "optB88-vdW": 0.65, "spread": "0.40 eV (59%)"}, "vibrations": "calculated", "notes_on_the_results": {"doubts": ["The layer is crowded, in that its weakest molecule gains 1.6 eV less than a lone one in r²SCAN+rVV10. Any one molecule's loss can relieve that, so a fast loss may only thin the layer."]}}}, "SiOCH": {"no_layer": "No layer was built, since by r²SCAN+rVV10 the whole molecule leaves within a second even at 100 °C, and no reaction that was found would leave a lasting product within an hour at 1 kPa and up to 400 °C."}}, "precursor_on_a_full_layer": {"Ru(0001)": {"cell": "1.57 nm², with 196 atoms in the slab and its layer, 2×2 k-points and a cutoff of 540 eV", "doubts": ["Some of these results are doubtful; see the notes after them."], "not_searched": ["No further reaction was searched, since in the learned potential the precursor reacts freely with the face itself."], "whole_molecule": {"held_by": "the charge that it has traded with the surface, with no bond or hydrogen bond, going by distances", "shortest_distances_Å": {"its O to an inhibitor's H": 2.41}, "height_of_its_Ru_above_the_undisturbed_layer's_highest_heavy_atom_Å": 1.4, "bader_charge_of_the_bound_molecule_e": -0.55, "binding_energy_eV": {"r²SCAN+rVV10": -1.06, "rev-vdW-DF2": -0.87, "optB88-vdW": -1.12, "spread": "0.25 eV (24%)"}, "vibrations": "estimated", "desorption": {"log10_prefactor_per_second_at_250_C": 15.4, "log10_rate_constant_per_second": {"r²SCAN+rVV10": [4.1, 6.3, 7.7], "rev-vdW-DF2": [6.3, 8.1, 9.2], "optB88-vdW": [3.4, 5.7, 7.3], "spread": [2.9, 2.4, 1.9]}}}, "fastest_reaction_by_r²SCAN+rVV10_at_250_C": {"doubts": ["Some of these results are doubtful; see the notes after them."], "sort": "scission of its Ru–O bond", "barrier_eV": {"r²SCAN+rVV10": 0.1, "rev-vdW-DF2": 0.29, "optB88-vdW": 0.24, "spread": "0.19 eV (190%)"}, "top_eV": {"r²SCAN+rVV10": -0.97, "rev-vdW-DF2": -0.59, "optB88-vdW": -0.88, "spread": "0.38 eV (39%)"}, "reaction_energy_eV": {"r²SCAN+rVV10": -5.92, "rev-vdW-DF2": -4.98, "optB88-vdW": -5.03, "spread": "0.94 eV (16%)"}, "vibrations": "from the clean face and estimated", "log10_prefactor_per_second_at_250_C": 12.1, "notes_on_the_results": {"doubts": ["A constrained structure stands in for its transition state, so its rate is rough.", "Its top is a structure with the whole precursor held where its way in between the inhibitors was hardest in the learned potential. That top, and so the barrier, are those of getting in between the inhibitors, and not of the change in bonds.", "The search moved inhibitors by up to 3.2 Å across the face, and the energies include that. No barrier to those moves was calculated, so the layer may block more than this shows.", "Other bonds changed too, or an inhibitor was pushed up, and the energies include that."]}}, "log10_rate_of_the_fastest_reaction_per_site_per_second": {"r²SCAN+rVV10": [4.3, 4.3, 4.2], "rev-vdW-DF2": [4.3, 4.2, 4.0], "optB88-vdW": [4.3, 4.3, 4.2], "spread": [0.0, 0.1, 0.2]}, "notes_on_the_results": {"doubts": ["The bound precursor is partly or wholly an ion, with no bond to the face or the layer. Such ions repel, so this binding holds only for about one to a cell, and doesn't show that they would fill the sites. No hybrid checked that transfer of charge, which semilocal functionals tend to overstate."]}}}, "precursor_on_a_layer_with_one_molecule_missing": {"Ru(0001)": {"cell": "1.57 nm², with 164 atoms in the slab and its layer, 2×2 k-points and a cutoff of 540 eV", "not_searched": ["No further reaction was searched, since in the learned potential the precursor reacts freely with the face itself.", "The products of scission of its Ru–O bond didn't keep their bonds as DFT relaxed them."], "whole_molecule": {"held_by": "bonding of its O to the face's Ru", "shortest_distances_Å": {"its O to the face's Ru": 1.93}, "height_of_its_Ru_above_the_undisturbed_layer's_highest_heavy_atom_Å": -2.1, "bader_charge_of_the_bound_molecule_e": -1.47, "binding_energy_eV": {"r²SCAN+rVV10": -4.92, "rev-vdW-DF2": -4.32, "optB88-vdW": -4.53, "spread": "0.60 eV (12%)"}, "vibrations": "estimated", "desorption": {"log10_prefactor_per_second_at_250_C": 17.7, "log10_rate_constant_per_second": {"r²SCAN+rVV10": [-40.7, -29.5, -21.9], "rev-vdW-DF2": [-33.6, -23.7, -17.1], "optB88-vdW": [-36.1, -25.8, -18.8], "spread": [7.1, 5.8, 4.8]}}}, "fastest_reaction_by_r²SCAN+rVV10_at_250_C": {"equation": "RuO₄ → its products* (Ru–O parted)", "doubts": ["Some of these results are doubtful; see the notes after them."], "sort": "the reaction of a pose as DFT relaxed it", "reaction_energy_eV": {"r²SCAN+rVV10": -6.54, "rev-vdW-DF2": -5.75, "optB88-vdW": -5.7, "spread": "0.84 eV (13%)"}, "vibrations": "estimated", "notes_on_the_results": {"doubts": ["No barrier was found on the path to its product, so its rate is an upper limit.", "That nothing hinders its way from the gas is the learned potential's finding alone.", "The search moved inhibitors by up to 2.0 Å across the face, and the energies include that. No barrier to those moves was calculated, so the layer may block more than this shows."]}}, "log10_rate_of_the_fastest_reaction_per_site_per_second": {"r²SCAN+rVV10": [4.3, 4.3, 4.2], "rev-vdW-DF2": [4.3, 4.3, 4.2], "optB88-vdW": [4.3, 4.3, 4.2], "spread": [0.0, 0.0, 0.0]}}}, "comparison": {"about": "These are calculated steps on ideal slabs, and no forecast of whether or where a film grows, even where the methods agree. A rule that we built on such steps called 22 of 50 published cases of selective deposition rightly (44%), where always saying “no selectivity” gets 25. What follows comes from the same states as the rates above. The precursor's uptake is how often an empty site gains it for at least a second. Where the bound molecule stays that long, every collision is assumed to count, less any that a calculated saddle before that state turns back. Otherwise it's the collisions times the chance of its likeliest reaction that leaves its central atom there. It has a range where a product can fall back or carry that atom off, or where the whole molecule, if it ignored its neighbours, would fill most sites but leaves within a second, as the further step that uses that state up takes a second or no time. Where r²SCAN+rVV10 has a by-product leave within that second, its calculated exit is the further step, and gives no range. By our own criterion the inhibitor stays where a lone molecule takes the layer's form within 100 s at 100 Pa, and then can't return to the gas within a second. A form that loses an H to a metal, or an acidic one to a bare metallic nitride's N or a metal's adsorbed O (whose hop to the metal is assumed), stays instead unless it's over 0.2 eV uphill in free energy, with that H adsorbed or gone as H₂ at 0.1 Pa, and always where we lack the H's energy. The layer is then taken to be complete, unless heat removes one of its molecules, or takes one over the top of a scission on a metal (other than a β hydrogen's), within a second, which may only thin it, and the precursor then has no rate. Nor has it where a form that wouldn't last crosses such a top, or loses one of two fragments other than H, sooner than it returns to the gas. Otherwise, where no form stays the surface is taken to be clean, though a few molecules may still break there, and where only another form does, whose layer wasn't calculated, the precursor has no rate. A layer is full by our own cut-off on what a further molecule gains, and a missing molecule's site is as it was before the inhibitor came. Further bonds, cross-links and reactions of a molecule's leftover ligands are left out, and only a few sorts of loss were searched. A form that has given off a by-product is assumed not to return, though on a hydroxylated oxide it might, by taking a neighbouring OH's proton.", "the_inhibitor's_fate": {"Ru(0001)": {"note": "These leave out its decomposition, which has no calculated rate.", "r²SCAN+rVV10": ["stays unless it decomposes", "stays but may not fill its layer", "stays but may not fill its layer"], "rev-vdW-DF2": ["stays but may not fill its layer", "stays but may not fill its layer", "stays but may not fill its layer"], "optB88-vdW": ["stays unless it decomposes", "stays but may not fill its layer", "stays but may not fill its layer"]}, "SiOCH": {"r²SCAN+rVV10": ["reacts too slowly to stay", "reacts too slowly to stay", "reacts too slowly to stay"], "rev-vdW-DF2": ["reacts too slowly to stay", "reacts too slowly to stay", "reacts too slowly to stay"], "optB88-vdW": ["reacts too slowly to stay", "reacts too slowly to stay", "reacts too slowly to stay"], "HSE06-D3(BJ)": ["reacts too slowly to stay", "reacts too slowly to stay", "reacts too slowly to stay"], "ωB97M-V": ["reacts too slowly to stay", "reacts too slowly to stay", "reacts too slowly to stay"]}}, "log10_of_the_precursor's_uptake_on_Ru(0001)_over_that_on_SiOCH": {"without the inhibitor": {"r²SCAN+rVV10": [13.2, 11.5, 10.2], "rev-vdW-DF2": [13.8, 11.9, 10.6], "optB88-vdW": [12.0, 10.5, 9.5], "spread": [1.8, 1.4, 1.1]}}, "at_250_C": {"without the inhibitor": "By r²SCAN+rVV10, on Ru(0001) the precursor binds by 4.8 eV and stays, and is assumed to be taken up at every collision, which is an upper limit, as any barrier on its way in is left out. On SiOCH the precursor is taken up by reacting (C–H* + RuO₄ → C–(RuO₄·H)*), at about 10^-7 s⁻¹. On SiOCH a reaction whose path wasn't found could be faster. Its calculated uptake is at least tenfold faster on Ru(0001) by all 3 methods."}}, "run_times": {"about": "Measured hours of all the calculations that this pair draws on, most of which other records share. A card is a GPU.", "programs": ["dft", "dft", "PET-MAD-S 1.6.0", "simple-dftd3 1.7"], "r²SCAN+rVV10": {"core_hours": 2332.96}, "rev-vdW-DF2": {"core_hours": 215.41}, "optB88-vdW": {"core_hours": 204.0}, "HSE06-D3(BJ)": {"core_hours": 0.09, "card_hours": 0.08}, "ωB97M-V": {"core_hours": 0.26, "card_hours": 0.18}, "searches, and other runs": {"core_hours": 459.54, "card_hours": 0.21}}}